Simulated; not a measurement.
{"formula": "Sr2AuGa4Ge3", "space_group": "P-4m2", "property": "Bader charges", "method": {"name": "r²SCAN, with Bader's analysis of the density", "program": "our DFT code", "known_error": "In our tests on over 100 crystals, our DFT code's and VASP's mean charges of an element differed by 0.01 e in the median, and by about 0.3 e at most, in perchlorates, where our DFT code's match a calculation with all the electrons."}, "notes": ["Sites are numbered by element in the order of the structure's list, and are given only where an element's atoms differ by 0.05 e or more.", "A Bader charge is not an oxidation state: in a salt it's usually smaller, and in an alloy it also counts how the atoms share the space.", "Our own script averages the atoms' charges, and gives any maximum of the density on a bond between two like atoms of a non-metal or metalloid to those atoms.", "Electrons between the atoms, as in an electride, count as an atom's unless the density has a maximum there.", "The values leave out spin–orbit coupling."], "values": {"mean_charges_e": {"Sr": 1.42, "Au": -1.1, "Ga": 0.07, "Ge": -0.68}, "charges_of_unlike_sites_e": {"Ga1": -0.01, "Ga2": 0.02, "Ga3": 0.14, "Ge1": -0.49, "Ge2": -0.77}, "mean_basin_volumes_Å3": {"Sr": 19.5, "Au": 27.2, "Ga": 19.1, "Ge": 24.7}}, "structure": {"cell": {"a": 4.608, "c": 10.198}, "sites": [["Sr", "2g", 0, 0.5, 0.2451], ["Au", "1a", 0, 0, 0], ["Ga", "1c", 0.5, 0.5, 0.5], ["Ga", "1d", 0, 0, 0.5], ["Ga", "2g", 0, 0.5, 0.8747], ["Ge", "1b", 0.5, 0.5, 0], ["Ge", "2g", 0, 0.5, 0.6245]], "relaxed_in": "r²SCAN", "starting_structure": "a calculated one from the Alexandria database"}, "ground_state": {"method": "r²SCAN", "program": "our DFT code", "energy_above_hull_meV_per_atom": 69, "magnetic_order": "none"}, "run_times": {"this_property": ["Our DFT code, r²SCAN single point with Bader charges (10 atoms, 432 k-points): 41 s on 4 vCPUs (AMD EPYC)."]}}